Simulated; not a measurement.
{"formula": "MnHf4(PO4)6", "space_group": "R-3", "property": "lattice thermal conductivity", "of": {"temperature_K": 600}, "method": {"name": "the phonons' Boltzmann equation with three-phonon, four-phonon and isotope scattering but none by spins, and wave-like tunnelling between branches, on forces from r²SCAN+U", "program": "The DFT code, phono3py 4.13 and FourPhonon 1.3, with our own scripts for the force constants", "known_error": "In our tests near 300 K, some in PBEsol, crystals that were too anharmonic for this method or had imaginary modes came out at 0.3 to 4 times the measured value."}, "notes": ["The crystal is taken as perfectly ordered, and any mixing of its elements on one kind of site, as in a solid solution, would usually lower the conductivity, and greatly if their masses differ widely.", "The forces are those of the ferromagnetic state that was calculated, at 0 K. Heat that the spins carry is left out, and so is their scattering of phonons. That scattering would lower the lattice's part, above all where the spins are disordered. In our test at 300 K, MnF₂, MnO and MnTe, and NiO and Fe₂O₃ with a U, came out at 0.7 to 1.4 times their measured conductivities, but Cr₂O₃ at 3.4 times.", "An element's sites are numbered in the order in which the structure lists them.", "Wavevectors q are in the reciprocal axes of the conventional cell.", "The values leave out spin–orbit coupling.", "The remaining notes are on the crystal's structure and ground state.", "In our tests on oxides of divalent Mn or Ni, the gap in r²SCAN with a U was mostly too narrow, by up to 1.8 eV.", "r²SCAN+U can choose the wrong magnetic order, or give one to a crystal that really has none."], "caution": "Some of these results are doubtful; see the notes after them.", "structure": {"cell": {"a": 8.858, "c": 21.72}, "sites": [["Mn", "3a", 0, 0, 0], ["Hf", "6c", 0, 0, 0.1468], ["Hf", "6c", 0, 0, 0.3658], ["P", "18f", 0.0118, 0.295, 0.7462], ["O", "18f", 0.0157, 0.199, 0.8046], ["O", "18f", 0.0209, 0.2041, 0.4159], ["O", "18f", 0.0173, 0.1984, 0.6894], ["O", "18f", 0.0285, 0.8424, 0.9222]], "relaxed_in": "r²SCAN+U (U = 1.7 eV on Mn)", "starting_structure": "a guess, made by putting other elements into another crystal's structure, and relaxing or resizing it with learned potentials"}, "values": {"conductivity_W_per_m_K": null}, "ground_state": {"method": "r²SCAN+U", "program": "dft", "energy_above_hull_meV_per_atom": 0, "magnetic_order": "ferromagnetic", "kind_of_order_is_decided_in_this_method": false}, "notes_on_the_results": {"notes": ["The conductivity isn't settled, since at 600 K the calculated widths of its phonons are on average 9.5% of their frequencies, and we trust this perturbation theory only up to 8%. Without four-phonon scattering, whose calculated rates are unsure once they are so high, the mean width would be 5.0%. The fitted force constants give no imaginary phonon.", "The solution itself came to 1.00 W/(m K), as a mean over directions. That and the figures below may be far off, and count as no values. In our tests, crystals that were too anharmonic mostly came out at 0.4 to 0.9 times their measured conductivities, but CuI at 4 times. The force constants were fitted to the forces in 48 randomly displaced supercells, with Born charges found by perturbation theory with PBEsol+U, on the crystal as relaxed in that, with a U of 3.9 eV on Mn.", "By direction, the solution came to 1.06 W/(m K) in the plane of a and b, and 0.87 along c.", "The heat capacity is 2.54 MJ/(m³ K). In displacements as large as classical thermal motion's, the cubic forces are 18% of the harmonic ones. The strongest bonds set that figure, which says little of a loosely held atom. Over all the modes, most of which carry little heat, the phonons' widths are on average 9.5% of their frequencies, and would be 5.0% without four-phonon scattering. Four-phonon collisions make 39% of the scattering of those that carry the heat.", "Half of the heat is carried by phonons below 52 cm⁻¹, and nine tenths below 206, in a spectrum that reaches 1276 and whose widest gap runs from 663 to 947. Half is carried by free paths of over 4.9 nm, in modes that hold 0.40% of the heat capacity. Half is carried by phonons that are faster than 2.6 km/s, and half by those that live longer than 1.5 ps. These medians follow whichever modes still carry the heat, so more scattering can raise them.", "By frequency, in steps of 50 cm⁻¹ from zero, the shares of the heat are 48, 28, 11, 3, 2, 1, 1 and 1%, with 5% above 400. By branch, counted from the lowest at each wavevector, the first 6 carry 20, 31, 17, 3, 0 and 0%, and the other 99 together 28%.", "These are the 8 modes with the largest shares of the heat on this mesh of 225 wavevectors, each with its number of equivalent wavevectors, its frequency, speed and lifetime, and their joint share: branch 2 at q = (1/5, 0, 0), ×6, 30 cm⁻¹, 3.4 km/s, 8.4 ps, 11.7%; branch 3 at q = (1/5, 0, 0), ×6, 56 cm⁻¹, 5.7 km/s, 1.5 ps, 5.9%; branch 2 at q = (1/5, 0, 1/3), ×6, 35 cm⁻¹, 3.3 km/s, 4.9 ps, 5.3%; branch 2 at q = (0, 1/5, 1/3), ×6, 31 cm⁻¹, 2.8 km/s, 6.0 ps, 4.6%; branch 1 at q = (0, 1/5, 1/3), ×6, 30 cm⁻¹, 2.8 km/s, 4.7 ps, 3.4%; branch 1 at q = (1/5, 0, 0), ×6, 26 cm⁻¹, 2.6 km/s, 3.0 ps, 2.5%; branch 2 at q = (0, 0, 1/3), ×2, 17 cm⁻¹, 3.2 km/s, 10 ps, 2.2%; branch 1 at q = (0, 0, 1/3), ×2, 17 cm⁻¹, 3.2 km/s, 10 ps, 2.2%. The modes nearest Γ also stand for the longer waves that the mesh misses, so their shares, and those of the lowest frequencies, depend on the mesh. The four-phonon rates are sampled at random, so the lifetime and share of a mode that is scattered mostly that way can be far off.", "It would be 32% higher without four-phonon scattering, the same with one isotope of each element, and the same by relaxation times. Tunnelling between modes gives 61% of it, or 0.61 W/(m K), which is left out of the shares of the heat above. Our own correction for the longest sound waves, which phono3py's mesh samples poorly, gives 7% of the conductivity. In grains of 100 nm, whose walls scatter every phonon, it is 0.96 W/(m K), or 96% as much. That includes 0.61 W/(m K) of tunnelling, which was calculated again with the walls' scattering added to the modes' widths. Of the heat in those grains, tunnelling aside, half is carried below 55 cm⁻¹ and nine tenths below 235, and the lowest three branches carry 65%. With tunnelling, the conductivity within such a grain is 1.02 W/(m K) along a, 1.02 along b and 0.84 along c. Tunnelling isn't calculated again for the mean values without four-phonon scattering and with one isotope of each element, but is held at 0.61 W/(m K).", "By the fitted force constants, the lowest optical mode at Γ is 73 cm⁻¹, with 59% of its kinetic energy on O (28% on O3 and 19% on O1) and 40% on Hf (24% on Hf2 and 16% on Hf1); and the lowest mode of the waves that double the cell, at q = (1/2, 0, 1/2), is 44 cm⁻¹, with 43% of its kinetic energy on Hf (32% on Hf2 and 10% on Hf1), 41% on O (13% on O1 and 10% on O3) and 13% on P. A mode can be low because its atoms are heavy, so these shares needn't show which atom is held most loosely.", "At 600 K its phonons are strongly damped. Heat then also shifts their frequencies, which is left out, and can change the value by a third or more.", "A separate calculation of its harmonic spectrum, by frozen waves, found no imaginary mode at its own wavevectors.", "The remaining notes are on the crystal's structure and ground state.", "The magnetic order is undecided, since the lowest states are too close to rank with confidence. The spins lie 8.9 Å or more apart and hardly couple, so they would be paramagnetic at all but the lowest temperatures.", "The gap depends on the order: in r²SCAN+U and on the same k-points, another state, with opposed spins and no net moment, has a gap that is 0.05 eV wider."]}, "run_times": {"this_property": ["Drawing of randomly displaced supercells: 5 s on 4 vCPUs (Intel Xeon).", "r²SCAN+U single point, 52 runs (spin-polarised): from 17 s (105 atoms, 2 k-points) to 2.4 min (175 atoms, 4 k-points) on 16 vCPUs, summing to 39 min.", "PBEsol+U single point (35 atoms, 3×3×3 k-mesh, spin-polarised): 24 s on 4 vCPUs (Intel Xeon).", "PBEsol+U single point (35 atoms, 98 k-points, spin-polarised): 13 s on 16 vCPUs (AMD EPYC).", "PBEsol+U relaxation (35 atoms, 3×3×3 k-mesh, spin-polarised, 6 steps): 15 s on 16 vCPUs (AMD EPYC).", "PBEsol+U single point with band energies, 3 runs (35 atoms, 98 k-points, spin-polarised): from 20 s (bands at 7 k-points) to 33 s (bands at 44 k-points) on 16 vCPUs, summing to 78 s.", "PBEsol+U DFPT permittivity and Born charges with their ground state (35 atoms, 3×3×3 k-mesh, further k-points of its own for the field's response, spin-polarised): 43 s on 16 vCPUs (AMD EPYC).", "phono3py and FourPhonon, phonon Boltzmann transport with three-phonon scattering and randomly sampled four-phonon processes, after a fit of force constants to given forces (35 atoms, 225 three-phonon q-points): 10 min on 16 vCPUs (Intel Xeon).", "Together these used 14 vCPU-hours."]}}